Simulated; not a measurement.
{"formula": "Mn2TiO4", "space_group": "P4_322", "property": "surface energy and band edges", "of": {"face": "(1 0 0)", "terminations": ["half a plane of O, with 2 Mn at 0.22 Å beneath it as cut", "half a plane of O, with Mn3Ti at 1.32 Å beneath it as cut"]}, "method": {"name": "r²SCAN+U (U = 1.7 eV on Mn and 1.4 eV on Ti) on a slab, with HSE06 for the band edges that are marked so", "program": "dft", "known_error": "Magnets with a gap are untested, and on ten faces of other crystals ionisation energies were on average 0.8 eV too low in r²SCAN and 0.4 eV off in HSE06, and up to 1.7 and 1.1 too low. No slab in those tests had a U."}, "notes": ["The slab was started in the crystal's magnetic order, and no other was tried at the face.", "The band edges are the crystal's own, and leave out the face's states in the gap, which either side may hold.", "The moments are sizes, for each element's outermost atoms, however deep those lie. Each is within a sphere whose radius is about 0.4 of its atom's shortest bond, so a change in that bond at the face changes the value by that alone.", "The cut leaves half of one plane on each side, and a face that ends in a whole plane can have very different values.", "The cut breaks 17.0 Mn–O (2.06 to 2.20 Å) and 1.9 Ti–O (1.91 Å) bonds per nm², for the two new faces together.", "The slab's two sides differ, so its energy and stress are their means, and any pair of numbers is in the order of the terminations.", "With a U, the d or f electrons at a face may have several states, and no other was sought.", "The slab is bare and stoichiometric. A learned potential (PET-OMat) chose its cut and starting positions, from which r²SCAN+U relaxed it, with its middle held. A reconstruction may have been missed.", "The remaining notes are on the crystal's structure and ground state.", "In our tests on oxides of divalent Mn or Ni, the gap in r²SCAN with a U was mostly too narrow, by up to 1.8 eV.", "r²SCAN+U can choose the wrong magnetic order, or give one to a crystal that really has none."], "caution": "Some of these results are doubtful; see the notes after them.", "structure": {"cell": {"a": 6.168, "c": 8.59}, "sites": [["Mn", "4a", 0, 0.2528, 0], ["Mn", "4c", 0.2512, 0.2512, 0.625], ["Ti", "4b", 0.5, 0.245, 0], ["O", "8d", 0.0354, 0.2716, 0.2538], ["O", "8d", 0.2702, 0.4845, 0.0209]], "relaxed_in": "r²SCAN+U (U = 1.7 eV on Mn and 1.4 eV on Ti)", "starting_structure": "a calculated one from the Materials Project", "slab": {"atoms": 84, "thickness_A": 18.5, "surface_cell": {"a": 6.17, "b": 8.59, "gamma": 90.0}}}, "values": {"mean_surface_energy_J_per_m2": 1.22, "ionisation_energy_eV": [4.2, 5.16], "electron_affinity_eV": [2.42, 3.39], "ionisation_energy_hse06_eV": [4.7, 5.73], "electron_affinity_hse06_eV": [1.93, 2.96], "empty_surface_states_below_conduction_bottom_eV": 0.36, "mean_tensile_surface_stress_averaged_over_directions_N_per_m": 0.9, "outer_atoms_move_out_from_slab_middle_A": [{"O": -0.52}, {"O": -0.14}], "moment_within_spheres_of_topmost_atoms_μB": [{"Mn": 4.05}, {"Mn": 3.93}], "their_moment_within_spheres_in_the_crystal_μB": [{"Mn": 4.19}, {"Mn": 4.1}]}, "ground_state": {"method": "r²SCAN+U", "program": "dft", "energy_above_hull_meV_per_atom": 0, "magnetic_order": "ferrimagnetic"}, "notes_on_the_results": {"notes": ["Relaxing forms new Mn–O bonds of 2.10 Å in place of severed ones.", "It moves O atoms by up to 1.5 Å, so the values are of a face that has rearranged, and may no longer end as it was cut."]}, "run_times": {"this_property": ["The learned potential PET-OMat, first guess at the structure, which DFT may not use (28 atoms): 10 s on 4 vCPUs (Intel Xeon).", "The learned potential PET-OMat, screening and relaxations of candidate slabs, 5 runs: from 76 s (at most 96 atoms, 1 face) to 6.3 min (at most 200 atoms, 6 faces) on 16 vCPUs (AMD EPYC), summing to 16 min.", "r²SCAN+U relaxation in a fixed cell, 4 runs (spin-polarised, cell with vacuum, 6 steps): from 48 s (56 atoms, 6 k-points) to 3.1 min (140 atoms, 4 k-points) on 16 vCPUs (AMD EPYC), summing to 7.4 min.", "r²SCAN+U single point, 14 runs (spin-polarised): from 26 s (56 atoms, 4 k-points, cell with vacuum) to 15 min (84 atoms, 81 k-points, cell with vacuum) on 16 vCPUs (AMD EPYC), summing to 51 min.", "r²SCAN+U single point, 4 runs (28 atoms, spin-polarised): from 35 s (48 k-points) to 63 s (40 k-points) on 4 vCPUs (AMD EPYC), summing to 3.3 min.", "r²SCAN+U single point (112 atoms, 54 k-points, spin-polarised, cell with vacuum): 17 min on 32 vCPUs (AMD EPYC).", "r²SCAN+U single point with band energies, 2 runs (spin-polarised, cell with vacuum): 4.6 min (84 atoms, 12 k-points, bands at 20 k-points) and 12 min (140 atoms, 9 k-points, bands at 16 k-points) on 16 vCPUs (AMD EPYC).", "r²SCAN+U single point with band energies (28 atoms, 32 k-points, bands at 1 k-point, spin-polarised): 31 s on 4 vCPUs (AMD EPYC).", "HSE06 single point with band energies (28 atoms, 32 k-points, bands at 2 k-points, spin-polarised): 2.3 min on 16 vCPUs (Intel Xeon).", "HSE06 single point, 2 runs (4 k-points, spin-polarised, cell with vacuum): 2.4 min (56 atoms) and 5.2 min (84 atoms) on 16 vCPUs (AMD EPYC).", "Together these used 36 vCPU-hours.", "These runs were for 4 cuts of its faces together."]}}